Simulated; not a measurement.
{"formula": "AgVOF4", "space_group": "P2_1/c", "property": "band gap under pressure", "method": {"name": "r²SCAN, from cells of slightly less and more volume with the shape and atoms relaxed, at 0 K", "program": "dft", "known_error": "In our tests of r²SCAN on nine mostly stiff crystals without moments, the gap's dE/d ln V was on average 1.0 eV from the measured one and its dE/dP 7 meV per GPa, though a soft crystal's error per GPa can be many times that."}, "notes": ["The remaining notes are on the crystal's structure and ground state.", "A crystal with this formula and space group has been made, but this one began from another, predicted structure, and needn't have the same arrangement of atoms.", "r²SCAN puts Cu's and Ag's filled d levels too high, so such a compound's gap is typically 1 to 2 eV too narrow, and can close."], "caution": "Some of these results are doubtful; see the notes after them.", "structure": {"cell": {"a": 5.44, "b": 4.912, "c": 13.812, "beta": 98.49}, "sites": [["Ag", "4e", 0.174, -0.0317, 0.4158], ["V", "4e", 0.3411, -0.0018, 0.1419], ["O", "4e", 0.1692, 0.7036, 0.5712], ["F", "4e", 0.1164, 0.2875, 0.6878], ["F", "4e", 0.3892, 0.2216, 0.5599], ["F", "4e", 0.3508, 0.3906, 0.3718], ["F", "4e", 0.3809, 0.6749, 0.7592]], "relaxed_in": "r²SCAN", "starting_structure": "a calculated one from the Alexandria database"}, "values": {"gap_slope_with_pressure_meV_per_GPa": null, "gap_slope_with_log_volume_eV": null, "least_direct_gap_slope_with_log_volume_eV": null, "hydrostatic_bulk_modulus_GPa": 25.7}, "ground_state": {"method": "r²SCAN", "program": "dft", "energy_above_hull_meV_per_atom": 0, "band_gap_eV": 1.8, "magnetic_order": "none"}, "notes_on_the_results": {"notes": ["With 2% less and more volume (steps of 0.02 in ln V), and the shape and atoms relaxed, the pressure changes by +0.50 and −0.52 GPa, which is a bulk modulus of 25.7 GPa. Each 1% of volume changes a by 0.35%, b by 0.25% and c by 0.47%, and the angles too.", "The r²SCAN gap changes by −11 meV when squeezed and by +26 meV when stretched. Those make no single slope. The squeezed side alone gives a dE/d ln V of 0.53 eV and the stretched side 1.32, and neither counts as a result.", "The least direct gap changes by −5 meV when squeezed and by +24 meV when stretched. Those make no single slope. The squeezed side alone gives a dE/d ln V of 0.25 eV and the stretched side 1.18, and neither counts as a result.", "The remaining notes are on the crystal's structure and ground state.", "The crystal's relaxation moved far from the starting structure."]}, "run_times": {"this_property": ["r²SCAN relaxation in a fixed cell, 9 runs (28 atoms, 112 k-points): from 13 s (2 steps) to 80 s (7 steps) on 16 vCPUs, summing to 6.8 min.", "r²SCAN single point with band energies, 3 runs (28 atoms, 32 k-points, bands at 42 k-points): 11 to 14 s each on 16 vCPUs (Intel Xeon), summing to 36 s.", "Together these used 2.0 vCPU-hours."]}}